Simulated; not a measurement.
{"series": "Ions by the loss of N2 from M(CO)3(N2), in the gas", "what_changes": "the central atom, M", "about": "These values are gathered from the members' own records, and the series may have further members that aren't given here. A pair of members is compared in the methods that have both. The methods disagree on it if two put it in opposite orders, each by more than any stated margin, and it's otherwise too close to tell if one is within that margin. Signs are counted likewise. A percentage is null where the mean size is within the margin. Agreement between methods doesn't show that they're right.", "quantities": [{"quantity": "the threshold at 0 K of dissociative ionisation, in eV", "methods_and_checks": ["A threshold is the least energy that an electron has to bring for the parts at rest, with no barrier or resonance calculated, and a negative one means that the step gives out energy. Single points in PySCF, in a triple-zeta basis with diffuse functions (quadruple zeta for CCSD(T)), on ωB97X-D3(BJ) structures, with a shared spin–orbit shift and, unless the value is vertical, zero-point energy. A member may never have been made. Each ion has the lowest form that any start reached. Other isomers weren't searched for, and may lie lower. The check that follows covers only the members that are marked as within it. On 16 measured thresholds of dissociative ionisation (of halomethanes, three hydrides and three carbonyls), ωB97M-V is off by a mean of 0.25 eV (2.1%), which passes the limit of 3% that was set beforehand, as do its trends."], "members": [{"member": "e⁻ + W(CO)3(N2) → W(CO)3⁺ + N2 + 2 e⁻", "ωB97M-V": 8.71, "PBE0-D3(BJ)": 9.24, "r²SCAN-D4": 9.45, "B2GP-PLYP-D3(BJ)": 9.33, "CCSD(T)": 9.02}, {"member": "e⁻ + Fe(CO)3(N2) → Fe(CO)3⁺ + N2 + 2 e⁻", "note": "ωB97M-V is 0.76 eV from CCSD(T) for this value, so the main value is unsure. CCSD(T) is unsure, since its triples move it by 1.05 eV for this value. Its own record has more doubts.", "ωB97M-V": 7.21, "PBE0-D3(BJ)": 7.72, "r²SCAN-D4": 8.7, "B2GP-PLYP-D3(BJ)": 7.67, "CCSD(T)": 7.97}, {"member": "e⁻ + Ru(CO)3(N2) → Ru(CO)3⁺ + N2 + 2 e⁻", "note": "ωB97M-V is 0.45 eV from CCSD(T) for this value, so the main value is unsure. CCSD(T) is unsure, since its triples move it by 0.61 eV for this value.", "ωB97M-V": 7.96, "PBE0-D3(BJ)": 8.4, "r²SCAN-D4": 8.69, "B2GP-PLYP-D3(BJ)": 8.76, "CCSD(T)": 8.41}, {"member": "e⁻ + Ni(CO)3(N2) → Ni(CO)3⁺ + N2 + 2 e⁻", "note": "ωB97M-V lies 0.38 eV outside the other functionals' range for this value, so the main value is unsure. In smaller compounds of transition metals where it did so, CCSD(T) usually lay towards the others. The double hybrid lies 1.14 eV outside the other functionals' range for this value. Either side may be wrong, as where one determinant describes a species badly.", "ωB97M-V": 7.75, "PBE0-D3(BJ)": 8.13, "r²SCAN-D4": 9.13, "B2GP-PLYP-D3(BJ)": 10.27}], "agreement": {"margin": 0.05, "all methods": {"on_each_member's_sign": {"agree": 4, "disagree": 0}, "on_each_pair's_order": {"agree": 3, "disagree": 2, "too_close_to_tell": 1}}, "PBE0-D3(BJ) against ωB97M-V": {"on_each_member's_sign": {"agree": 4, "disagree": 0}, "on_each_pair's_order": {"agree": 6, "disagree": 0}, "mean_difference": 0.465, "mean_absolute_difference_as_percent_of_the_mean_size": 5.9, "mean_absolute_difference_in_changes_between_members_as_percent_of_their_mean_size": 11.0}, "r²SCAN-D4 against ωB97M-V": {"on_each_member's_sign": {"agree": 4, "disagree": 0}, "on_each_pair's_order": {"agree": 4, "disagree": 1, "too_close_to_tell": 1}, "mean_difference": 1.08, "mean_absolute_difference_as_percent_of_the_mean_size": 13.7, "mean_absolute_difference_in_changes_between_members_as_percent_of_their_mean_size": 62.0}, "B2GP-PLYP-D3(BJ) against ωB97M-V": {"on_each_member's_sign": {"agree": 4, "disagree": 0}, "on_each_pair's_order": {"agree": 4, "disagree": 2}, "mean_difference": 1.1, "mean_absolute_difference_as_percent_of_the_mean_size": 13.9, "mean_absolute_difference_in_changes_between_members_as_percent_of_their_mean_size": 135.0}, "CCSD(T) against ωB97M-V": {"on_each_member's_sign": {"agree": 3, "disagree": 0}, "on_each_pair's_order": {"agree": 3, "disagree": 0}, "mean_difference": 0.507, "mean_absolute_difference_as_percent_of_the_mean_size": 6.4, "mean_absolute_difference_in_changes_between_members_as_percent_of_their_mean_size": 30.0}}}, {"quantity": "the threshold at 0 K of dissociative attachment, with the electron on what remains, in eV", "methods_and_checks": ["A threshold is the least energy that an electron has to bring for the parts at rest, with no barrier or resonance calculated, and a negative one means that the step gives out energy. Single points in PySCF, in a triple-zeta basis with diffuse functions (quadruple zeta for CCSD(T)), on ωB97X-D3(BJ) structures, with a shared spin–orbit shift and, unless the value is vertical, zero-point energy. A member may never have been made. Each ion has the lowest form that any start reached. Other isomers weren't searched for, and may lie lower. Thresholds of attachment aren't checked against measurements."], "members": [{"member": "e⁻ + W(CO)3(N2) → W(CO)3⁻ + N2", "ωB97M-V": -0.72, "PBE0-D3(BJ)": -0.69, "r²SCAN-D4": -0.65, "B2GP-PLYP-D3(BJ)": -0.73, "CCSD(T)": -0.95}, {"member": "e⁻ + Fe(CO)3(N2) → Fe(CO)3⁻ + N2", "note": "The methods disagree on the spin of Fe(CO)3⁻: the quartet is lower in B2GP-PLYP-D3(BJ), by up to 0.21 eV. The relaxed Fe(CO)3⁻ is taken as the doublet in every method. In the reference determinant of CCSD(T), Fe(CO)3(N2) is a mixture of spins (⟨S²⟩ is 2.36, against 2.00 for a pure triplet), which makes CCSD(T) and B2GP-PLYP-D3(BJ) less sure. Its own record has more doubts.", "ωB97M-V": -0.77, "PBE0-D3(BJ)": -0.9, "r²SCAN-D4": -1.05, "B2GP-PLYP-D3(BJ)": -1.13, "CCSD(T)": -0.94}, {"member": "e⁻ + Ru(CO)3(N2) → Ru(CO)3⁻ + N2", "ωB97M-V": -0.78, "PBE0-D3(BJ)": -0.88, "r²SCAN-D4": -1.0, "B2GP-PLYP-D3(BJ)": -1.02, "CCSD(T)": -0.92}, {"member": "e⁻ + Ni(CO)3(N2) → Ni(CO)3⁻ + N2", "note": "In the reference determinant of B2GP-PLYP-D3(BJ), Ni(CO)3⁻ is a mixture of spins (⟨S²⟩ is 0.99, against 0.75 for a pure doublet), which makes B2GP-PLYP-D3(BJ) less sure.", "ωB97M-V": -0.71, "PBE0-D3(BJ)": -0.93, "r²SCAN-D4": -0.99, "B2GP-PLYP-D3(BJ)": -0.18}], "agreement": {"margin": 0.05, "all methods": {"on_each_member's_sign": {"agree": 4, "disagree": 0}, "on_each_pair's_order": {"agree": 0, "disagree": 1, "too_close_to_tell": 5}}, "PBE0-D3(BJ) against ωB97M-V": {"on_each_member's_sign": {"agree": 4, "disagree": 0}, "on_each_pair's_order": {"agree": 1, "disagree": 0, "too_close_to_tell": 5}, "mean_difference": -0.105, "mean_absolute_difference_as_percent_of_the_mean_size": 16.1, "mean_absolute_difference_in_changes_between_members_as_percent_of_their_mean_size": null}, "r²SCAN-D4 against ωB97M-V": {"on_each_member's_sign": {"agree": 4, "disagree": 0}, "on_each_pair's_order": {"agree": 2, "disagree": 0, "too_close_to_tell": 4}, "mean_difference": -0.178, "mean_absolute_difference_as_percent_of_the_mean_size": 28.5, "mean_absolute_difference_in_changes_between_members_as_percent_of_their_mean_size": null}, "B2GP-PLYP-D3(BJ) against ωB97M-V": {"on_each_member's_sign": {"agree": 4, "disagree": 0}, "on_each_pair's_order": {"agree": 3, "disagree": 0, "too_close_to_tell": 3}, "mean_difference": -0.02, "mean_absolute_difference_as_percent_of_the_mean_size": 38.3, "mean_absolute_difference_in_changes_between_members_as_percent_of_their_mean_size": null}, "CCSD(T) against ωB97M-V": {"on_each_member's_sign": {"agree": 3, "disagree": 0}, "on_each_pair's_order": {"agree": 0, "disagree": 0, "too_close_to_tell": 3}, "mean_difference": -0.18, "mean_absolute_difference_as_percent_of_the_mean_size": 23.8, "mean_absolute_difference_in_changes_between_members_as_percent_of_their_mean_size": null}}}]}